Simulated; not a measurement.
{"formula": "Al4Sb3As", "space_group": "P-43m", "property": "a dopant's or impurity's charge states, levels and formation energy", "of": {"defect": "interstitial H"}, "series": ["Guests between the atoms in Al4Sb3As (P-43m)", "H between the atoms in different crystals"], "results": {"r²SCAN+rVV10": {"method": {"name": "r²SCAN+rVV10 supercell at one k-point, searched from several starting structures in PBEsol, corrected for its size, and set against HSE06's band edges, with the energies of the states that are stable or nearly so from a larger supercell of 96 atoms at four k-points", "program": "VASP 6.6.1 for the supercells and the alignment of the band edges, and our DFT code for the host's permittivities, gap in HSE06 and competing phases, with our own scripts for the search, the relaxations and the size correction", "known_error": "As it's run here, 10 levels of interstitial hydrogen were 0.07 eV from measured ones on average, or 25% of their mean depth, and mostly too deep. The tests of the method as it's run here weren't blind: the calculation, and our rules for which values count, were refined after results on those cases had been seen, though nothing was fitted to them. With earlier builds and no larger supercell, a blind test passed our mark on hydrogen in eight semiconductors, whose depths were 0.07 eV from measured ones on average (17% of the mean depth). Formation energies were checked only for 8 interstitial 3d metals in Si, and were 0.43 eV (16%) from measured ones on average, and mostly too low.", "formation_energies": "They are VASP's, all raised by 0.03 eV, which is our DFT code's difference from it on single points at a charge of −1, each with its own elements. That is because VASP's PAW files here are lighter."}, "values": {"host_band_gap_in_HSE06_eV": 1.42, "stable_charges": [1, -1], "transition_levels": [{"charges": "+1/-1", "above_valence_band_eV": 0.6, "below_conduction_band_eV": 0.82}], "formation_energy_with_fermi_level_at_valence_band_top_eV": {"+1": 1.31, "0": 2.4, "-1": 2.51}, "formation_energy_with_fermi_level_in_mid_gap_eV": 1.8, "growth_for_these_energies": {"favours_the_defect": "most", "chemical_potentials_from_elements_at_0_K_eV": {"H": -0.71}, "in_equilibrium_with": ["H₂ gas at 1000 K and 1 bar"]}}, "bader_charges": {"method": "Bader's partition of r²SCAN+rVV10's density in our DFT code, on VASP's structures and spins, in units of e. They are usually much smaller than formal charges.", "by_the_cell's_charge": {"+1": {"guest": -0.41, "nearest_neighbours": [{"element": "As", "count": 1, "mean_charge": -1.1, "in_the_perfect_crystal": -2.03}]}, "−1": {"guest": -0.84, "nearest_neighbours": [{"element": "Al", "count": 2, "mean_charge": 1.98, "in_the_perfect_crystal": 1.91}]}}}, "second_code": {"method": "Our DFT code repeated the stable states in r²SCAN+rVV10 as single points on VASP's structures and spins, with its own PAW files and its own energies of the elements. It then searched each for a lower electronic state, with the spin free and the atoms held. The structures, the band edges, any change in a larger supercell and any hydrogen-like estimate are taken from the first calculation, so those aren't checked.", "levels_above_valence_band": {"(+1/−1)": {"VASP_eV": 0.6, "dft_eV": 0.62, "difference_as_percent_of_the_gap": 1.7}}, "formation_energy_from_the_elements_in_mid_gap": {"VASP_eV": 1.07, "dft_eV": 1.09, "difference_as_percent": 2.4}, "search_by_charge": {"+1": "It found no state more than 0.05 eV lower.", "−1": "It found no state more than 0.05 eV lower."}}, "g0w0": {"method": "Our DFT code ran G₀W₀ from r²SCAN, without spin–orbit coupling, on the host's own cell, with a k-mesh of 4×4×4, and on the defect's closed shells, with the supercell's 48 sites and one k-point. A closed shell's quasiparticle gives the level with the atoms held, and our own code corrects that for the cell's size, taking its charge as a point. VASP's energy of the relaxation that follows is added where an electron leaves, and subtracted where one arrives. A level that takes several electrons at once is the mean of its steps. These levels weren't converged in the cell's size or checked against measurements, and a d or f level can depend strongly on the functional from which G₀W₀ starts.", "host's_gap_eV": 1.66, "levels": {"(+1/−1)": {"r²SCAN+rVV10's_level_as_percent_of_HSE06's_gap": 42, "G₀W₀'s_level_above_its_valence_band_eV": 0.68, "as_percent_of_its_gap": 41, "steps": [{"from_charge": 1, "to_charge": 0, "G₀W₀'s_level_with_the_atoms_held_eV": 1.54, "r²SCAN+rVV10's_relaxation_energy_eV": 0.25, "change_in_a_larger_supercell_eV": 0.01}, {"from_charge": -1, "to_charge": 0, "G₀W₀'s_level_with_the_atoms_held_eV": -0.04, "r²SCAN+rVV10's_relaxation_energy_eV": 0.15, "change_in_a_larger_supercell_eV": -0.07}]}}}}, "HSE06": {"method": {"name": "HSE06 supercell at one k-point, with the atoms relaxed from where r²SCAN+rVV10 left them after a search in PBEsol, and corrected for its size, with r²SCAN+rVV10's changes of energy in a larger supercell of 96 atoms at four k-points", "program": "Our DFT code, after the semilocal runs in VASP 6.6.1, with our own scripts for the search, the relaxations and the size correction", "known_error": "As it's run here, 10 levels of interstitial hydrogen were 0.06 eV from measured ones on average, or 23% of their mean depth. The tests of the method as it's run here weren't blind: the calculation, and our rules for which values count, were refined after results on those cases had been seen, though nothing was fitted to them. With an earlier build of VASP, no larger supercell and the atoms held, a blind test passed our mark on hydrogen in eight semiconductors, whose depths were 0.09 eV from measured ones on average (20% of the mean depth)."}, "values": {"host_band_gap_eV": 1.42, "stable_charges": [1, -1], "transition_levels": [{"charges": "+1/-1", "above_valence_band_eV": 0.61, "below_conduction_band_eV": 0.82}]}}, "DD-RSH-CAM": {"method": {"name": "DD-RSH-CAM supercell at one k-point, with the atoms relaxed from where r²SCAN+rVV10 left them after a search in PBEsol, and corrected for its size, with r²SCAN+rVV10's changes of energy in a larger supercell of 96 atoms at four k-points", "program": "Our DFT code, after the semilocal runs in VASP 6.6.1, with our own scripts for the search, the relaxations and the size correction", "known_error": "As it's run here, 10 levels of interstitial hydrogen were 0.18 eV from measured ones on average, or 67% of their mean depth, and mostly too deep. We count that as a miss. The tests of the method as it's run here weren't blind: the calculation, and our rules for which values count, were refined after results on those cases had been seen, though nothing was fitted to them. With an earlier build of VASP, no larger supercell and the atoms held, a blind test passed our mark on hydrogen in eight semiconductors, whose depths were 0.13 eV from measured ones on average (29% of the mean depth)."}, "values": {"host_band_gap_eV": 1.47, "stable_charges": [1, -1], "transition_levels": [{"charges": "+1/-1", "above_valence_band_eV": 0.63, "below_conduction_band_eV": 0.84}]}}}, "formation_energy_from_the_elements_in_mid_gap": {"about": "The guest comes from its element at 0 K, and any atom that it replaces returns to its own, so no compound limits their chemical potentials. The Fermi level is in the middle of HSE06's gap, and each method has its own lowest charge there. The elements have r²SCAN's structures and magnetic orders in each method, but for weak moments and moves worth under 0.05 eV, and any change that r²SCAN found in a larger supercell is added in each. Unless it's noted otherwise, the r²SCAN and rev-vdW-DF2 values are VASP's, shifted by our DFT code's difference from it on single points in r²SCAN. The HSE06 value comes from the same code and supercells as its levels, with no dispersion forces. The rev-vdW-DF2 value comes from single points in VASP on r²SCAN's structures and spins, at each charge within 0.5 eV of the lowest in r²SCAN. HSE06's and rev-vdW-DF2's formation energies haven't been checked against measurements.", "r²SCAN+rVV10": {"program": "VASP, shifted towards our DFT code", "charge": -1, "energy_eV": 1.09}, "HSE06": {"program": "our DFT code", "charge": -1, "energy_eV": 1.12, "by_charge_with_fermi_level_at_valence_band_top_eV": {"+1": 0.62, "−1": 1.83}}, "rev-vdW-DF2": {"program": "VASP, shifted towards our DFT code", "charge": -1, "energy_eV": 0.99}, "agreement": {"on_the_sign": "they agree", "spread_eV": 0.13, "spread_as_percent_of_the_mean_size": 12}}, "explaining_quantities": {"about": "These are for the first supercell, and the charges that came out stable, except those whose energy is only an estimate. Each functional relaxes from the last one's structure, and stops once it's predicted to gain under 8 meV more (16 in r²SCAN, after its first step), so distances may be a few hundredths of an Å off its own minimum, or still the last one's. One k-point can split bonds that should be equal, by as much as 6% for a soft centre in a narrow gap, and so a splitting of that size doesn't show a real distortion. A guest's move off its site may be false too. Orbitals are Kohn–Sham ones at the supercell's one k-point, which misses the band edges, and count from that functional's own valence-band top with no correction for the cell's charge, so they aren't transition levels. The nearest atoms needn't all be bonded.", "host_band_edges_on_r²SCAN+rVV10's_structure_with_the_mean_potentials_aligned": {"r²SCAN+rVV10": {"valence_band_top_eV": 0.0, "conduction_band_bottom_eV": 1.13}, "HSE06": {"valence_band_top_eV": -0.26, "conduction_band_bottom_eV": 1.17}}, "host_static_permittivity_in_r²SCAN_principal_values": [11.3, 11.3, 11.3], "r²SCAN+rVV10": {"moments_and_shares": "within VASP's atomic spheres", "by_charge": {"+1": {"nearest_atoms_Å": {"As": [1.54], "Al": [1.95, 3.21, 3.22]}, "largest_move_of_a_host_atom_Å": 0.62, "the_cell's_moment_μB": 0, "highest_filled_orbital": {"eV": -0.57, "percent_on_the_guest": 0}, "lowest_empty_orbital": {"eV": 1.17, "percent_on_the_guest": 4}}, "-1": {"nearest_atoms_Å": {"Al": [1.8, 1.85, 2.9], "As": [2.77]}, "largest_move_of_a_host_atom_Å": 0.54, "the_cell's_moment_μB": 0, "highest_filled_orbital": {"eV": -0.31, "percent_on_the_guest": 6}, "lowest_empty_orbital": {"eV": 1.67, "percent_on_the_guest": 0}}}}, "HSE06": {"moments_and_shares": "Hirshfeld's and Voronoi's, in our DFT code", "by_charge": {"+1": {"nearest_atoms_Å": {"As": [1.57], "Al": [1.97, 3.23, 3.24]}, "largest_move_of_a_host_atom_Å": 0.65, "the_cell's_moment_μB": 0, "highest_filled_orbital": {"eV": -0.61, "percent_on_the_guest": 0}, "lowest_empty_orbital": {"eV": 1.55, "percent_on_the_guest": 12}}, "-1": {"nearest_atoms_Å": {"Al": [1.83, 1.88, 2.85], "As": [2.86]}, "largest_move_of_a_host_atom_Å": 0.54, "the_cell's_moment_μB": 0, "highest_filled_orbital": {"eV": -0.34, "percent_on_the_guest": 5}, "lowest_empty_orbital": {"eV": 2.01, "percent_on_the_guest": 0}}}}, "DD-RSH-CAM": {"moments_and_shares": "Hirshfeld's and Voronoi's, in our DFT code", "by_charge": {"+1": {"nearest_atoms_Å": {"As": [1.57], "Al": [1.97, 3.23, 3.24]}, "largest_move_of_a_host_atom_Å": 0.64, "the_cell's_moment_μB": 0, "highest_filled_orbital": {"eV": -0.61, "percent_on_the_guest": 0}, "lowest_empty_orbital": {"eV": 1.61, "percent_on_the_guest": 12}}, "-1": {"nearest_atoms_Å": {"Al": [1.83, 1.87, 2.85], "As": [2.86]}, "largest_move_of_a_host_atom_Å": 0.54, "the_cell's_moment_μB": 0, "highest_filled_orbital": {"eV": -0.35, "percent_on_the_guest": 4}, "lowest_empty_orbital": {"eV": 2.05, "percent_on_the_guest": 0}}}}}, "structure": {"host": {"relaxed_in": "r²SCAN+rVV10", "relaxed_by": "our DFT code", "cell": {"a": 6.035}, "sites": [["Al", "4e", 0.2401, 0.2401, 0.2401], ["Sb", "3c", 0, 0.5, 0.5], ["As", "1a", 0, 0, 0]], "starting_structure": "an ordered model of a disordered alloy, made by putting other elements into a structure from the Materials Project or the Crystallography Open Database and relaxing it with the learned potential PET-OMat"}, "defect_in_r²SCAN+rVV10": {"supercell_vectors_Å": [[-6.035, -6.035, 6.035], [-6.035, 6.035, 6.035], [-6.035, 0.0, -12.07]], "the_16_nearest_atoms_from_the_guest_by_charge_Å": {"+1": [["As", -0.92, -0.84, -0.91], ["Al", 1.09, 1.19, 1.1], ["Al", 0.78, -2.16, -2.24], ["Al", -2.25, -2.16, 0.78], ["Al", -2.23, 0.88, -2.23], ["Sb", 2.37, -0.67, 2.38], ["Sb", 2.37, 2.47, -0.76], ["Sb", -0.77, 2.47, 2.38], ["Sb", 2.31, -3.64, -0.69], ["Sb", -0.71, -3.64, 2.32], ["Sb", 2.31, -0.61, -3.72], ["Sb", -3.74, -0.61, 2.31], ["Al", 3.9, -2.07, 0.73], ["Al", 0.71, -2.07, 3.91], ["Sb", -0.71, 2.41, -3.73], ["Sb", -3.74, 2.4, -0.7]], "-1": [["Al", -0.86, 1.13, 1.1], ["Al", -0.89, -1.14, -1.17], ["As", -2.77, 0.01, -0.03], ["Al", 2.04, -1.46, 1.45], ["Al", 2.06, 1.5, -1.5], ["Sb", 0.51, -0.02, 3.06], ["Sb", 0.54, -3.06, -0.03], ["Sb", 0.53, 0.03, -3.08], ["Sb", 0.51, 3.08, -0.06], ["As", 3.46, 0.0, -0.03], ["Al", -4.07, -1.46, 1.46], ["Al", -4.08, 1.5, -1.49], ["Sb", -2.37, 2.91, 2.85], ["Sb", -2.4, -2.88, -2.89], ["Sb", -2.49, -2.98, 2.97], ["Al", -1.07, -4.59, 1.41]]}}}, "notes": {"on all the methods": ["Charges from +1 to −1 were calculated, in a supercell of 48 atoms whose images lie 10.5 Å apart. There, at one mean-value k-point, away from Γ, VASP relaxed 93 defect structures with PBEsol, and then, with r²SCAN+rVV10, the best at each charge that the defect held. A relaxation stops, often at its first step in the second functional, once it is predicted to gain under 4 meV more in the first or 8 meV in the second (16 after its first step), and that gain is counted. One that runs out of steps may have up to 50 meV left. The size correction (after Kumagai and Oba) uses a static permittivity of 11.3. Of the structures in PBEsol, 72 began from random places, at charges of +1, 0 and −1. An earlier best structure at each such charge was also relaxed further in PBEsol, towards a tolerance of 0.2 meV. Where PBEsol left other forms near the best there, the lowest few were relaxed in r²SCAN+rVV10 too. Last, four in PBEsol began from the best structure of a nearby charge. That stage found no clearly lower state that is counted. Since the first supercell's size can decide between close structures, three more of them, at a charge of +1, were relaxed in r²SCAN+rVV10 in a larger one too. No clearly lower state came of that.", "Only its likeliest places and some random ones were calculated, so a lower one may have been missed.", "Only the nearest neighbours are listed, so longer bonds may be left out.", "Every value leaves out spin–orbit coupling, which in r²SCAN+rVV10 narrows the host's gap by 0.18 eV (16%).", "The host was relaxed with its symmetry kept. On a coarser k-mesh that both codes took, VASP's gap with the supercell's PAW files differs from our DFT code's in HSE06 by +0.018 eV (+1.3%), and in DD-RSH-CAM by +0.088 eV (+6.0%). The conduction-band bottom is set by our DFT code's gap, so depths below it from VASP's cells would change by as much against VASP's own.", "DD-RSH-CAM's share of exact exchange comes from the electronic permittivity in r²SCAN, and wasn't made self-consistent. Fitted to the screening in the random-phase approximation on r²SCAN's bands, its inverse range is 1.16 Å⁻¹.", "The search can still miss a lower structure. In 91 settled defects of a random sample, twelve further random starting structures at each charge that they held lowered the least energy at some Fermi level by over 0.1 eV in 11, in r²SCAN's first supercell. The median of those falls was 0.4 eV (17% of the gap), and the largest 1.9 eV. Counting unstable charges too, 27 of 424 states fell by over 0.1 eV. This record's search had one more round than was tested there, and how often that still misses a structure wasn't measured.", "To scale any error here, 0.1 eV is 7% of this crystal's gap in HSE06. The tests and other runs of ours that the methods' notes cite mostly used earlier builds of the programs."], "on r²SCAN+rVV10": ["Aligned by the mean electrostatic potential, HSE06's valence-band top lies 0.26 eV below r²SCAN+rVV10's, and its conduction-band bottom 0.04 eV above r²SCAN+rVV10's, whose gap is 1.13 eV with the supercell's settings. Unless it is said below, a deep level stays put while those edges move, so its depth changes by that edge's shift.", "With r²SCAN+rVV10, VASP also relaxed the states that are stable or nearly so in a larger supercell, of 96 atoms whose images lie 14.8 Å apart, and corrected them likewise. That changed their energies by −0.02 eV at +1, 0.00 eV at 0 and −0.07 eV at −1. In that cell they and the perfect crystal were last relaxed with four k-points in place of one, which by itself changed their energies by up to 0.05 eV. The results include those changes, while the structures and the relaxation that follows a capture are the first cell's. Any other charge takes the change of the nearest one that was repeated. Counting from the valence-band top, the first cell alone gave (+1/−1) at 0.63 eV.", "The level (+1/−1) takes more than one electron at once (negative U), and there the charge 0 lies 0.48 eV higher.", "At a charge of +1, it has 1 As at 1.54 Å. At a charge of −1, it has 2 Al at 1.80 to 1.85 Å.", "The atoms then move, by 2.1 amu^½ Å in mass-weighted distance, and give 0.27 eV to phonons. Of that relaxation, 0.02 eV is the correction for the cell's size, mostly for the ions' polarisation beyond it. The motion and its forces are only those within the cell. Any error in HSE06's gap passes into these energies. That isn't among the levels above, since the state at a charge of 0 misses being stable by 0.48 eV where it comes nearest. In that state, with one unpaired electron and 71% of the atoms' spin on one As and one Al, it has 1 Al at 1.76 Å and 1 As at 1.76 Å. In our tests of an earlier version of this method in GaN, emission peaks were 0.15 to 0.9 eV too low, or 4 to 26% of its gap. In r²SCAN+rVV10 a larger supercell with four k-points makes the relaxation energy 48% higher. Neither cell's value is known to be right. This capture's own is the first cell's, so it and the distance, Huang–Rhys factor, barrier and emission that go with it can't be trusted. The zero-phonon line doesn't depend on it.", "H₂ is taken as no richer than at 1000 K and 1 bar, and all else is at 0 K.", "The chemical potentials rest on energies at 0 K in r²SCAN+rVV10, by our DFT code, of the elements, the host and any competing phases, each relaxed within its symmetry and searched for lower magnetic states in small cells. Those phases were picked from lists of known and predicted crystals by earlier calculations and learned potentials' estimates, so one may have been missed. Unmeasured cells that seem to be only the host with a little of the guest weren't counted."], "on HSE06": ["Our DFT code then relaxed the perfect cell and three of the defect's structures in HSE06, on the same lattice but without dispersion forces. The perfect cell's atoms moved by up to 0.01 Å, which gained 0.00 eV, and the defect's structures were given the same moves beforehand. The valence-band top and the gap of 1.42 eV are HSE06's by our DFT code for the crystal's own cell, whose atoms were relaxed likewise, but on a k-mesh and with its symmetry kept. That hardly changed the gap.", "At each structure's end our DFT code searched for a lower electronic state, with the net spin free. The atoms were held in that search, so it can miss a state that is lower only once they have moved. For the states that count it found none more than 0.03 eV lower.", "With r²SCAN+rVV10, VASP also relaxed the states that are stable or nearly so in a larger supercell, of 96 atoms whose images lie 14.8 Å apart, and corrected them likewise. That changed their energies by −0.02 eV at +1, 0.00 eV at 0 and −0.07 eV at −1. In that cell they and the perfect crystal were last relaxed with four k-points in place of one, which by itself changed their energies by up to 0.05 eV. HSE06 wasn't run in that cell, and its energies at those charges are given the same changes. Any other charge takes the change of the nearest one that was repeated.", "As the Fermi level rises through the gap, the defect's charge goes from +1 to −1. (+1/−1) lies 0.61 eV above the valence-band top and 0.82 eV below the conduction-band bottom. It takes more than one electron at once (negative U), and there the charge 0 lies 0.51 eV higher.", "Counting from the valence-band top, the study from r²SCAN+rVV10's energies, in the same gap, has (+1/−1) at 0.60 eV.", "At a charge of +1, it has 1 As at 1.57 Å. At a charge of −1, it has 2 Al at 1.83 to 1.88 Å.", "The defect's own relaxation in HSE06 gained 0.00 eV at +1, 0.01 eV at 0 and 0.01 eV at −1.", "From H₂ gas at 1000 K and 1 bar, whatever else that would form, H⁺ costs 1.33 eV with the Fermi level at the valence-band top."], "on DD-RSH-CAM": ["Our DFT code then relaxed the perfect cell and three of the defect's structures in DD-RSH-CAM, on the same lattice but without dispersion forces. The perfect cell's atoms hardly moved. The valence-band top and the gap of 1.47 eV are DD-RSH-CAM's by our DFT code for the crystal's own cell, whose atoms were relaxed likewise, but on a k-mesh and with its symmetry kept. That hardly changed the gap. DD-RSH-CAM's share of exact exchange falls from 100% at short range to 10% at long range, which is the inverse of the crystal's electronic permittivity, and is half way between at 0.4 Å.", "At each structure's end our DFT code searched for a lower electronic state, with the net spin free. The atoms were held in that search, so it can miss a state that is lower only once they have moved. For the states that count it found none more than 0.03 eV lower.", "With r²SCAN+rVV10, VASP also relaxed the states that are stable or nearly so in a larger supercell, of 96 atoms whose images lie 14.8 Å apart, and corrected them likewise. That changed their energies by −0.02 eV at +1, 0.00 eV at 0 and −0.07 eV at −1. In that cell they and the perfect crystal were last relaxed with four k-points in place of one, which by itself changed their energies by up to 0.05 eV. DD-RSH-CAM wasn't run in that cell, and its energies at those charges are given the same changes. Any other charge takes the change of the nearest one that was repeated.", "As the Fermi level rises through the gap, the defect's charge goes from +1 to −1. (+1/−1) lies 0.63 eV above the valence-band top and 0.84 eV below the conduction-band bottom. It takes more than one electron at once (negative U), and there the charge 0 lies 0.51 eV higher.", "Counting from the valence-band top, the study from r²SCAN+rVV10's energies, in HSE06's gap of 1.4 eV, has (+1/−1) at 0.60 eV. That puts (+1/−1) 0.82 eV below HSE06's conduction-band bottom.", "At a charge of +1, it has 1 As at 1.57 Å. At a charge of −1, it has 2 Al at 1.83 to 1.87 Å.", "The defect's own relaxation in DD-RSH-CAM gained 0.00 eV at +1, 0.01 eV at 0 and 0.01 eV at −1.", "From H₂ gas at 1000 K and 1 bar, whatever else that would form, H⁺ costs 1.32 eV with the Fermi level at the valence-band top."]}, "run_times": ["HSE06 single point, with a search for lower states, in our DFT code (48 atoms): 297 s on 8 vCPUs (Intel Xeon).", "HSE06 relaxation, with a search for lower states, in our DFT code, 4 runs (48 to 49 atoms): 224 to 1,023 s each on 8 vCPUs (Intel Xeon).", "HSE06 band edges of the host in our DFT code, 2 runs (8 atoms): 9 s each on 16 vCPUs (AMD EPYC).", "HSE06 relaxation of the host's own cell in our DFT code (8 atoms): 12 s on 8 vCPUs (Intel Xeon).", "DD-RSH-CAM single point, with a search for lower states, in our DFT code (48 atoms): 504 s on 8 vCPUs (Intel Xeon).", "DD-RSH-CAM relaxation, with a search for lower states, in our DFT code, 4 runs (48 to 49 atoms): 400 to 1,370 s each on 8 vCPUs (Intel Xeon).", "DD-RSH-CAM band edges of the host in our DFT code, 2 runs (8 atoms): 29 s each on 16 vCPUs (Intel Xeon).", "DD-RSH-CAM relaxation of the host's own cell in our DFT code (8 atoms): 22 s on 8 vCPUs (Intel Xeon).", "HSE06 single point of a reference in our DFT code (2 atoms): 5 s on 8 vCPUs (AMD EPYC).", "DD-RSH-CAM single point of a reference in our DFT code (2 atoms): 24 s on 8 vCPUs (Intel Xeon).", "r²SCAN+rVV10 single point, with a search for lower states, in our DFT code, 3 runs (48 to 49 atoms): 59 to 145 s each on 8 vCPUs (Intel Xeon).", "r²SCAN+rVV10 single point of a reference in our DFT code (2 atoms): 4 s on 8 vCPUs (AMD EPYC).", "G₀W₀ of the host in our DFT code (8 atoms): 42 s on 16 vCPUs (AMD EPYC).", "G₀W₀ of a doped supercell in our DFT code, 2 runs (49 atoms): 80 s each on 16 vCPUs (AMD EPYC)."]}